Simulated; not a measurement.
{"formula": "Y3Ru2Tl", "space_group": "P4/mmm", "property": "optical response and colour of a metal", "method": {"name": "r²SCAN", "program": "dft", "known_error": "In our tests on 21 metals, its reflectance near 633 nm missed the measured one by 4 percentage points in the median, but by 19 to 28 in copper, TiN and AuAl₂, and in an earlier test by 38 in VN."}, "notes": ["The spectrum is that of independent particles, without local fields or spin–orbit coupling. The free electrons' damping isn't calculated, but taken as 0.1 eV. The transitions between bands are smeared by 0.1 eV, and their lifetimes, which would smooth peaks and dips, are left out.", "A reflectance is a flat surface's at normal incidence, and the colour is that of its mirror reflection in daylight. They and ε are means over polarisations. The film is free-standing and has that mean ε, and the sunlight is AM1.5G. The sphere is far smaller than the wavelength, and a value for a range is a mean over photon energy.", "The lowest plasmon is taken as the first energy at which ε₁ rises through zero with an ε₂ under 2, or under 5 if that zero is sharp. The strongest peak of energy loss can lie far higher. Over 8 eV ε₁ often grazes zero, so the plasmon can be many eV wide, and another zero could have counted. Its energy hasn't been tested against measurement."], "structure": {"cell": {"a": 3.459, "c": 11.109}, "sites": [["Y", "1a", 0, 0, 0], ["Y", "2g", 0, 0, 0.2973], ["Ru", "2h", 0.5, 0.5, 0.1557], ["Tl", "1d", 0.5, 0.5, 0.5]], "relaxed_in": "r²SCAN", "starting_structure": "a calculated one from the Alexandria database"}, "values": {"unscreened_plasma_energy_of_free_electrons_eV": 5.29, "polarisation_of_plasmon_and_onset": "none, as they are those of the mean ε", "lowest_plasmon_eV": 11.31, "interband_onset_eV": null, "reflectance_percent": {"450 nm": 46, "550 nm": 44, "633 nm": 52, "650 nm": 54}, "permittivity_at_633_nm": {"ε1": -1.6, "ε2": 14}, "interband_ε2": {"0.5 eV": 24, "0.75 eV": 12, "1 eV": 27, "1.25 eV": 25, "1.5 eV": 17, "2 eV": 14, "3 eV": 12, "5 eV": 7.3}, "plasmonic_quality_−ε1/ε2_at_633_nm": 0.11, "colour_CIELAB": {"L*": 74, "a*": 4, "b*": 0, "C*": 4}, "sunlight_absorbed_by_an_opaque_piece_percent": 42, "daylight_through_a_10_nm_film_percent": 32, "width_of_hyperbolic_range_eV": 0.0, "absorption_of_a_small_sphere_in_water_um2_per_um3": {"400 to 700 nm": 18, "700 to 1350 nm": 6.3}, "mean_interband_ε2_from_800_to_2500_nm": 20}, "ground_state": {"method": "r²SCAN", "program": "dft", "energy_above_hull_meV_per_atom": 3, "magnetic_order": "none"}, "notes_on_the_results": {"notes": ["The mean ε₁ first rises through zero at 2.11 eV, but with an ε₂ of 14 that is too damped to count as a plasmon. The lowest zero that is sharp, or has little loss, is the plasmon at 11.31 eV.", "Up to 8 eV, the mean ε₂ of the transitions between bands has local peaks of 33 at 1.1 eV and 15 at 4.1 eV. It is already over 1 at 0.3 eV, the lowest energy that is looked at, so no onset is given. A clear window, in which it stays under 1 just above the plasmon, is looked for only where the plasmon lies under 5 eV.", "The absorption of a small sphere of it in water has no strong, clear peak between 0.5 and 5 eV, but rises to 73 μm² per μm³ by 5 eV. The sphere's plasmon needs ε₁ near −3.5 and a small ε₂.", "From 3.79 eV to 4.04 eV, ε₁ is negative for one polarisation and positive for another, and that is the widest of several such stretches. But to count as hyperbolic it has to be larger in size than ε₂ in both, and no such range is 0.05 eV wide. Within that stretch it comes nearest at 3.92 eV, where ε is −0.44 + 15i across c and 0.35 + 14i along c."]}, "run_times": {"this_property": ["r²SCAN single point with independent-particle optics (6 atoms, 486 k-points, 103 bands, k·p interpolation between the k-points): 66 s on 4 vCPUs (Intel Xeon)."]}}